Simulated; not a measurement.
{"formula": "BaHf(PO4)2", "space_group": "C2/m", "property": "point defect", "of": {"defect": "La on Ba's site"}, "method": {"name": "r²SCAN supercell at one k-point, searched from several starting structures in PBEsol, corrected for its size, and set against HSE06's band edges", "program": "VASP 6.6.1, with our DFT code for the band edges and the permittivity, and pydefect 0.10.1 for the correction"}, "notes": ["Charges from +1 to −3 were calculated, in a supercell of 48 atoms whose images lie 9.5 Å apart. There, at one mean-value k-point, away from Γ, VASP relaxed 22 defect structures with PBEsol, and then, with r²SCAN, the best at each charge that the defect held. A relaxation stops, often at its first step in the second functional, once it is predicted to gain under 4 meV more in the first or 8 meV in the second, and that gain is counted. One that runs out of steps may have up to 50 meV left. The size correction (after Kumagai and Oba) uses a static permittivity of 8.1 to 17.8 by axis.", "The band edges are HSE06's, by our DFT code, 6.8 eV apart. Aligned by the mean electrostatic potential, HSE06's valence-band top lies 0.81 eV below r²SCAN's, and its conduction-band bottom 0.43 eV above r²SCAN's, whose gap is 5.58 eV with the supercell's settings. These values leave out spin–orbit coupling, which narrows the ground state's gap by 0.02 eV. Unless it is said below, a deep level stays put while those edges move, so its depth changes by that edge's shift.", "Only the nearest neighbours are listed, so longer bonds may be left out.", "The remaining notes are on the crystal's structure and ground state.", "The gap in r²SCAN is typically 20 to 30% too narrow, by our tests."], "caution": "Some of these results are doubtful; see the notes after them.", "structure": {"cell": {"a": 8.546, "b": 5.313, "c": 7.892, "beta": 93.46}, "sites": [["Ba", "2a", 0, 0, 0], ["Hf", "2c", 0, 0, 0.5], ["P", "4i", 0.3636, 0, 0.719], ["O", "4i", 0.2282, 0, 0.5828], ["O", "4i", 0.313, 0, 0.8991], ["O", "8j", 0.0349, 0.2637, 0.3111]], "relaxed_in": "r²SCAN", "starting_structure": "a calculated one from the Materials Project"}, "values": {"stable_charges": null, "transition_levels": null}, "ground_state": {"method": "r²SCAN", "program": "our DFT code", "energy_above_hull_meV_per_atom": 0, "magnetic_order": "none"}, "notes_on_the_results": {"notes": ["The defect's levels aren't settled, since at a charge of −3 the whole cell rearranged. Started from the same rearrangement, the perfect supercell gains nothing that matters in PBEsol, so the rearrangement is the defect's own, and reaches too far for this cell.", "The study goes on without counting those runs of the defect, so none of the numbers below is settled. That leaves no calculated state at a charge of −3, though one there may be stable. It may lie far lower, so any formation energy below may be far too high, and any charge beyond those that were calculated is a guess. As the Fermi level rises through the gap, the defect's charge goes from +1 to 0. (+1/0) lies 3.77 eV above the valence-band top and 3.05 eV below the conduction-band bottom: its electron traps itself on a single La (one with 8 O neighbours). That comes from the closed shell's own orbital, counted from the band edge, which avoids the self-interaction that spreads such a carrier. This level moves with that edge, so HSE06's shift is no part of its depth. A missing state could only deepen the donor level.", "At a charge of +1, it has 8 O at 2.56 to 2.92 Å, where Ba had 10 O at 2.83 to 3.18 Å (of which 2 O are now 3.57 to 3.60 Å away), and lies 0.4 Å off the site. At a charge of 0 the defect has the trapped electron. 100% of its orbital is on one La. The La's 8 bonds to O, of 2.56 to 2.92 Å, change by between −0.09 and +0.57 Å. The La moves 0.37 Å relative to those neighbours.", "Formation energy, not settled: 0.66 eV with the Fermi level in mid-gap (−2.75 eV at the valence-band top and 1.02 eV at the conduction-band bottom), under the conditions of growth that favour the defect most, with chemical potentials, counted from the elements at 0 K, of −5.46 eV for La and −4.35 eV for Ba, in equilibrium with elemental P, solid BaHf₄(PO₄)₆ (structure by analogy), solid HfO₂ from the Materials Project and solid LaPO₄ from the Materials Project. Where the energy is below zero, the defect would form until it had moved the Fermi level.", "At a charge of 0 the defect can capture a hole from the valence-band top, which frees 3.77 eV. Its luminescence isn't settled, since its levels aren't, so these numbers are only for information. The atoms then move, by 6.1 amu^½ Å in mass-weighted distance, and give 1.27 eV to phonons, so the emission peaks at 2.50 eV. Of that relaxation, 0.59 eV is the correction for the cell's size, mostly for the ions' polarisation beyond it. The motion and its forces are only those within the cell. By the forces that set off that motion, the phonons' mean energy is 54 meV, and so the Huang–Rhys factor is 24. That makes the band 0.62 eV wide at half its height in the cold, and 0.70 eV at 300 K. The two states' parabolas cross 1.2 eV up, which is the classical barrier to capture without light. Any error in HSE06's gap passes into these energies.", "At a charge of −3 at least one starting structure didn't settle, or rearranged the whole cell, and is left out. Where La has a partly filled d or f shell, its levels are less sure, since r²SCAN misplaces such a shell.", "These further numbers aren't settled. A state at a charge of −3 isn't counted, since the whole cell rearranged. If it is counted, then by r²SCAN's own states, at +1, 0, −1, −2 and −3, without the trapped one, (+1/−3) lies 0.94 eV below the conduction-band bottom."], "on_the_method": {"known_error": "Twenty donors' levels were 0.15 eV from measured ones on average, but the seven deeper than 0.1 eV were 0.4 off and the worst 1.4; formation energies were 0.5 eV off for Schottky and Frenkel pairs, nearly all in halides, and a like calculation of neutral oxygen vacancies was 0.8 eV off."}}, "run_times": {"this_property": ["Our DFT code, r²SCAN single point (12 atoms, 48 k-points): 9 s on 4 vCPUs (AMD EPYC).", "Our DFT code, HSE06 single point with band energies (12 atoms, 30 k-points, bands at 3 k-points): 56 s on 16 vCPUs (AMD EPYC).", "Our DFT code, r²SCAN single point with band energies (12 atoms, 108 k-points, bands at 4 k-points): 10 s on 4 vCPUs (AMD EPYC).", "Our DFT code, r²SCAN DFPT Γ-point phonons, permittivity and Born charges with their ground state (12 atoms, 48 k-points, further k-points of its own for the field's response): 26 s on 16 vCPUs (AMD EPYC).", "pydefect, finite-size charge corrections, 33 runs: 2 to 3 s each on 4 vCPUs, summing to 78 s.", "Its runs, timed or not, include those on the perfect crystal, and any on an element, but not those behind its hull of competing phases."]}}